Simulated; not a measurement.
{"formula": "CH3NH3PoI3", "space_group": "Pm", "property": "relaxed structure and formation energy", "method": {"name": "r²SCAN", "program": "our DFT code", "known_error": "On compounds other than oxides and halides in our tests, it missed measured formation enthalpies by 0.06 eV per atom and volumes by 1.6% on average."}, "notes": ["A learned potential took the relaxation's first steps, and DFT finished it. No distortion of lower symmetry was looked for, except any that an order of spins or orbitals brings, so the crystal may be unstable against one.", "The values with spin–orbit coupling rest on a further run, with no atom moved. All the others leave it out. In our tests on six compounds, our DFT code and VASP differed by 0.01 eV per atom on average in the coupling's effect on the formation energy.", "The hull is built from a list of measured and predicted phases of these elements, in the same method. Most of those were relaxed by a learned potential and then loosely by DFT, which in a few left the potential's cell as it was.", "Without spin–orbit coupling, which lowers free atoms of Tl, Pb, Bi and Po, the cohesive energy is too high.", "The density takes Po's mass number as 209.", "The states at the Fermi level are averaged over about 0.1 eV.", "The formation energy leaves out zero-point energy, which matters with so much hydrogen, and in our tests those of compounds rich in N–H bonds lay 0.06 to 0.19 eV per atom below their measured enthalpies.", "An organic compound can lie far above the hull and still keep, since its bonds change only over high barriers.", "A label such as H1 counts that element's sites, in the structure's order.", "Another structure of this formula may hold other molecules, as an isomer does, and then isn't a form of the same compound.", "Nearly all the compounds of Po from which the hull is built are copies of like elements' compounds, so a missing competing phase is likelier than usual.", "Polonium has no stable isotope, so this crystal is radioactive."], "caution": "Some of these results are doubtful; see the notes after them.", "structure": {"cell": {"a": 6.313, "b": 6.289, "c": 6.491, "beta": 86.65}, "sites": [["N", "1a", 0, 0, 0], ["H", "1a", -0.0283, 0, 0.1569], ["H", "1a", 0.8414, 0, 0.7239], ["H", "2c", 0.091, 0.1325, 0.9642], ["H", "2c", 0.7102, 0.1421, -0.0679], ["C", "1a", 0.8, 0, 0.8887], ["Po", "1b", 0.3247, 0.5, 0.4203], ["I", "1a", 0.3277, 0, 0.4415], ["I", "1b", 0.3161, 0.5, 0.92], ["I", "1b", 0.8253, 0.5, 0.4063]], "relaxed_in": "r²SCAN", "before_relaxation": {"source": "a guess, made by putting other elements into another crystal's structure, with its cell estimated from like compounds, by learned potentials and a fit to DFT's volumes", "space_group": "Pm", "cell": {"a": 6.333, "b": 6.329, "c": 6.37, "beta": 90.12}, "sites": [["N", "1a", 0, 0, 0], ["H", "1a", 0.0416, 0, 0.1562], ["H", "1a", 0.7329, 0, 0.8029], ["H", "2c", 0.0688, 0.1311, 0.9348], ["H", "2c", 0.7032, 0.141, 0.0438], ["C", "1a", 0.7671, 0, 0.9701], ["Po", "1b", 0.3139, 0.5, 0.4788], ["I", "1a", 0.307, 0, 0.4928], ["I", "1b", 0.3056, 0.5, 0.9786], ["I", "1b", 0.8123, 0.5, 0.4845]]}}, "values": {"formation_energy_eV_per_atom": -0.291, "energy_above_hull_meV_per_atom": 58, "cohesive_energy_eV_per_atom": 2.99, "band_gap_eV": 0.0, "states_at_fermi_level_per_eV_per_atom": 0.1, "unenhanced_sommerfeld_coefficient_mJ_per_K2_per_mol_of_atoms": 0.24, "density_g_per_cm3": 4.01, "volume_Å3_per_atom": 21.44, "magnetic_order": "none", "list_of_orders": [{"order": "spins opposed in all of the Po–Po pairs at 6.32 Å (0.2 μB on Po)", "energy_meV_per_magnetic_atom": -9.9}, {"order": "no moments", "energy_meV_per_magnetic_atom": 0}], "formation_energy_with_spin_orbit_eV_per_atom": -0.304, "band_gap_with_spin_orbit_eV": 0.0, "states_at_fermi_level_with_spin_orbit_per_eV_per_atom": 0.1, "dimensions_of_bonding": 3, "is_polar": true, "nearest_neighbours_Å": {"N–H": 1.02, "H–C": 1.09, "H–I": 2.72, "Po–I": 3.15}, "neighbours": {"N": "3 H (1 at 1.02 and 2 at 1.03 Å) and 1 C at 1.49 Å", "H1": "1 N at 1.02 Å, facing 1 I at 2.99 Å (N–H···I 121°)", "H2 and H4": "1 C at 1.09 Å", "H3": "1 N at 1.03 Å, facing 1 I at 2.72 Å (N–H···I 173°)", "C": "3 H at 1.09 Å and 1 N at 1.49 Å", "Po": "6 I at 3.15 to 3.25 Å [PoI₆ octahedron, angles 84 to 94°]", "I1": "1 H at 2.99 Å (bonded to another atom) and 2 Po at 3.15 Å (Po–I–Po 175°)", "I2": "2 H at 2.72 Å (bonded to other atoms) and 2 Po at 3.24 and 3.25 Å (Po–I–Po 178°)", "I3": "2 Po at 3.16 Å (177° apart)"}, "lowest_mixture_of_other_formulas": [{"formula": "NH4I", "space_group": "P4/nmm", "share_of_atoms": 0.5, "formation_energy_eV_per_atom": -0.481, "structure_is_from": "the Materials Project"}, {"formula": "CH4", "space_group": "I-43m", "share_of_atoms": 0.208, "formation_energy_eV_per_atom": -0.259, "structure_is_from": "the Materials Project"}, {"formula": "PoI4", "space_group": "C2/c", "share_of_atoms": 0.179, "formation_energy_eV_per_atom": -0.249, "structure_is_by_analogy": true}, {"formula": "Po2I", "space_group": "Pnma", "share_of_atoms": 0.071, "formation_energy_eV_per_atom": -0.143, "structure_is_by_analogy": true}, {"formula": "C", "share_of_atoms": 0.042}], "energy_above_that_mixture_meV_per_atom": 58}, "notes_on_the_results": {"notes": ["The crystal's relaxation moved far from the starting structure.", "Through its 6 I, Po shares corners with 6 Po (Po–I–Po 175 to 178°). That count leaves out N and C.", "Without a learned potential's first steps, DFT ends in a similar structure, which isn't clearly lower.", "The formation energy is relative to N₂ molecules, H₂ molecules, graphite, simple cubic Po and solid I₂.", "Another structure of this formula, one built by analogy with a form of NH₆PbCI₃, in space group Pnma, lies 2 meV per atom above the crystal, which counts as a tie, and its volume is about 2% smaller.", "No state is clearly lower than this one, of those found from nine collinear starts. The list's distances and energies, per Po, are from rougher runs with fewer k-points, on the structure to which parallel spins first relaxed. With the two compared states relaxed and with the full k-points, the lowest of them lies 0.1 meV per Po below this state, which is too little to count.", "In our runs, under 1% of the halogen-rich crystals that began from a measured structure were metals without moments. So the real crystal may distort, split its valences or take moments, and have a gap, though HSE06 seldom opened one in such a metal's own structure."]}, "run_times": {"relaxation_and_ground_state": ["The learned potential PET-MAD, first guess at the structure, which DFT may not use (12 atoms): 21 s on 4 vCPUs (AMD EPYC).", "Our DFT code, r²SCAN single point, 18 runs (12 atoms): from 20 s (90 k-points, light settings) to 1.9 min (36 k-points, spin-polarised) on 4 vCPUs (Intel Xeon), summing to 13 min.", "Our DFT code, r²SCAN single point, 16 runs (24 atoms, spin-polarised): from 16 s (48 k-points, light settings) to 7.3 min (180 k-points) on 16 vCPUs, summing to 22 min.", "Our DFT code, r²SCAN relaxation, 13 runs: from 48 s (12 atoms, 54 k-points, 12 steps) to 46 min (24 atoms, 180 k-points, spin-polarised, 12 steps) on 16 vCPUs (Intel Xeon), summing to 3.0 h.", "Our DFT code, r²SCAN relaxation, 3 runs (24 atoms, spin-polarised): from 18 min to 27 min (both of those: 180 k-points, 12 steps) on 32 vCPUs (Intel Xeon), summing to 72 min.", "Our DFT code, r²SCAN relaxation, unconverged (12 atoms, 150 k-points, 31 steps): 5.3 min on 16 vCPUs (Intel Xeon).", "Our DFT code, r²SCAN single point with band energies (12 atoms, 200 k-points, bands at 260 k-points): 36 s on 16 vCPUs (Intel Xeon).", "Our DFT code, r²SCAN single point with density of states (12 atoms, 90 k-points, 720-point k-mesh for the density of states): 23 s on 16 vCPUs (Intel Xeon).", "Our DFT code, r²SCAN+SOC single point with density of states (12 atoms, 90 k-points, 720-point k-mesh for the density of states): 3.6 min on 16 vCPUs (Intel Xeon).", "Together these used 95 vCPU-hours."]}}